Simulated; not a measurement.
{"formula": "RhPd6Pt12", "space_group": "R-3", "property": "electric field gradients and quadrupole couplings", "method": {"name": "r²SCAN", "program": "our DFT code", "known_error": "These runs use our DFT code's usual PAW data, as the ground state did."}, "notes": ["The gradients are for atoms at rest. Vzz is the tensor's principal value of largest size. A coupling is the size of eQVzz/h, for the isotope's tabulated quadrupole moment Q (Stone, IAEA, INDC(NDS)-0833, 2021). A site's number counts its element's sites in the structure's order.", "Spin–orbit coupling is left out, which can move the gradients at and beside Pt. In our tests it moved some heavy elements' by next to nothing, and Bi's in Bi₂Se₃ by over half.", "The gradients are those of the magnetic state, whose order, uneven filling of the orbitals or slight distortion can give a site a gradient or an asymmetry that the structure's symmetry forbids. Where it makes a site's atoms differ, the largest is given. An NQR line leaves out the hyperfine field of that order, which would split it.", "The remaining notes are on the crystal's structure and ground state.", "The magnetic orders were compared without spin–orbit coupling, which is strong on Rh, and can change which is lowest.", "r²SCAN can give a metal moments that are too large, or that the real one lacks, and can choose the wrong order."], "caution": "Some of these results are doubtful; see the notes after them.", "values": {"sites": {"Rh": {"Vzz_1e21_V_per_m2": -0.55, "asymmetry": 0.0}, "Pd": {"Vzz_1e21_V_per_m2": 1.3, "asymmetry": 0.52, "isotope": "105Pd", "quadrupole_coupling_size_MHz": 20.7, "highest_NQR_line_MHz": 5.93}, "Pt1": {"Vzz_1e21_V_per_m2": -0.89, "asymmetry": 0.36, "Vzz_axis": "at 80° to its shortest bond (to Pt)"}, "Pt2": {"Vzz_1e21_V_per_m2": -1.17, "asymmetry": 0.44, "Vzz_axis": "at 14° to its shortest bond (to Pt)"}}}, "structure": {"cell": {"a": 12.102, "c": 6.797}, "sites": [["Rh", "3a", 0, 0, 0], ["Pd", "18f", 0.0168, 0.1394, 0.6669], ["Pt", "18f", 0.0349, 0.2806, 0.3294], ["Pt", "18f", 0.0718, 0.5615, 0.6676]], "relaxed_in": "r²SCAN", "starting_structure": "a calculated one from the Alexandria database"}, "ground_state": {"method": "r²SCAN", "program": "our DFT code", "energy_above_hull_meV_per_atom": 14, "magnetic_order": "ferromagnetic"}, "notes_on_the_results": {"notes": ["At Pt1, a coarser mesh of k-points changes the gradient by 6%.", "By Löwdin's projections in our DFT code, Pt1's d orbitals hold 8.94 electrons, and dxy + dx²−y² − (dxz + dyz)/2 − dz² is −0.06, with z along the axis of Vzz; Pt2's d orbitals hold 8.92 electrons, and dxy + dx²−y² − (dxz + dyz)/2 − dz² is +0.02, with z along the axis of Vzz. These counts move charge from anions to cations, so they compare only between sites with like neighbours, and to about 0.03 electron. A positive imbalance makes Vzz more positive, but uneven p orbitals, which aren't counted, often outweigh it.", "The gradient at Pd, Pt1 and Pt2 is what is left of large parts that cancel. In our repeats of gradients over 0.3 × 10²¹ V/m² that passed our other checks, our DFT code's and VASP's sizes differed by over a quarter at 3 of 36 sites of Pd.", "At Rh and Pd, a coarser mesh of k-points may change the gradient by up to a quarter, or by 0.04 × 10²¹ V/m² where it is small.", "We haven't compared a gradient at Pt1 and Pt2 with measurement, so the known error doesn't cover it."]}, "run_times": {"this_property": ["Our DFT code, r²SCAN single point with electric field gradients (19 atoms, 756 k-points, spin-polarised): 2.6 min on 16 vCPUs (Intel Xeon).", "Our DFT code, r²SCAN single point with electric field gradients on a coarser k-mesh as a check (19 atoms, 320 k-points, spin-polarised): 3.1 min on 16 vCPUs (Intel Xeon).", "Our DFT code, r²SCAN single point (19 atoms, 320 k-points, spin-polarised): 2.3 min on 16 vCPUs (Intel Xeon).", "Together these used 2.1 vCPU-hours."]}}